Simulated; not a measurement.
{"material": "amorphous Al₅₈Sc₄₂ oxide", "family": "amorphous high-κ oxides", "design": {"base": "Al", "second": "Sc", "second_percent": 42, "third": null, "third_percent": 0, "fourth": null, "fourth_percent": 0, "nitrogen": 0}, "nominal_atomic_percent": {"Al": 23.2, "O": 60.0, "Sc": 16.8}, "method": "One cell of this glass, which learned potentials quenched from the melt and DFT then relaxed. One cell's values scatter about the glass's. Springs kept the hot anions from pairing. So fast a quench leaves more disorder than a real glass has, and the composition may really crystallise or unmix. VASP then calculated the cells in r²SCAN+rVV10 at one k-point, without spin. A cell counts as relaxed if no force is over 0.15 eV/Å. A learned potential proposes how the ions follow a strain or a field, and directions in which it slides are pinned. That can leave one cell's modulus a fifth too high. The moduli are Voigt's averages, an upper bound. Neighbours are counted within 1.32 times the cation's usual distance to its three nearest anions, and their means are over the cations. The mean bond length averages each kind of bond's median. The formation energy is from the elements' crystals and molecules, whose runs had their own cutoff and k-meshes, with no correction. The electrons' responses are plain r²SCAN's. The spectrum is of independent electrons on a finer mesh, with the empty bands raised by HSE06's shift. Tauc's line is fitted where α is 30,000 to 200,000 per cm, and no gap is given where it ends well below the cells' lowest transitions. The index is at 633 nm, from ε∞ in a finite field, with that spectrum's dispersion.", "check_against_measurements": {"summary": "Against measurements on dense films and bulk glasses of oxides and oxynitrides, this method's mean error, and its root-mean-square error in a change, were: density 1% low and 5% (45 cases); Young's modulus 18% low and 21% (29 cases); index 1% high and 3% (34 cases); dielectric constant κ 3% low and 37% (76 cases); Tauc gap 13% low and 23% (31 cases, and 1 with no value). Over amorphous materials of all sorts, they were 1% high and 2% for 50 bond lengths, and 1% high and 13% for 53 coordination numbers. No formation energy or thermal conductivity was compared.", "properties": {"density": {"bar": "met", "least_change_taken_as_resolved": "12%"}, "Young's modulus": {"bar": "missed, with an error in a change of 21% (23% among films), against a bar of 11% and 64% for predicting no change", "least_change_taken_as_resolved": "26%"}, "refractive index": {"bar": "missed, with an error in a change of 4.1% among films, against a bar of 3.5% and 19% for predicting no change", "least_change_taken_as_resolved": "7%"}, "dielectric constant κ": {"bar": "missed, with an error in a change of 37% (45% among films), against a bar of 15% and 90% for predicting no change", "least_change_taken_as_resolved": "57%"}, "Tauc gap": {"bar": "missed, with an error in a change of 23%, against a bar of 9% and 39% for predicting no change", "least_change_taken_as_resolved": "26%"}, "mean bond length": {"bar": "missed, with an error in a change of 2.7% among films, against a bar of 2% and 22% for predicting no change", "least_change_taken_as_resolved": "4%"}, "mean coordination number": {"bar": "missed, with an error in a change of 13% (15% among films), against a bar of 10% and 69% for predicting no change", "least_change_taken_as_resolved": "17%"}}}, "atoms_in_the_cell": {"Al": 24, "O": 60, "Sc": 16}, "density_g_per_cm3": 3.444, "youngs_modulus_gpa": 141.732, "mean_coordination": 5.15, "mean_bond_length_angstrom": 1.96, "formation_energy_ev_per_atom": -3.442, "static_dielectric_constant": 15.233, "refractive_index": 1.857, "tauc_gap_ev": 5.765, "bulk_modulus_gpa": 126.396, "shear_modulus_gpa": 53.968, "electronic_dielectric_constant": 3.367, "hse06_gap_between_levels_at_gamma_ev": 5.468, "failures": [], "structure_from_the_learned_potential": {"cubic_cell_side_angstrom": 10.393, "positions_angstrom": {"Al": [[5.393, 7.232, 6.716], [6.784, 7.726, 9.215], [7.951, 6.43, 1.471], [9.914, 8.297, 2.758], [0.373, 9.743, 0.464], [7.05, 10.372, 7.32], [4.384, 4.028, 6.771], [6.123, 0.164, 10.148], [8.745, 4.292, 9.56], [2.926, 7.977, 3.102], [1.778, 2.153, 1.275], [9.859, 7.255, 9.695], [4.824, 9.972, 4.966], [3.445, 4.243, 9.955], [9.07, 4.757, 4.878], [8.684, 1.267, 9.612], [7.227, 8.312, 4.28], [7.378, 5.414, 6.776], [0.252, 5.338, 7.663], [0.967, 2.582, 8.935], [7.258, 2.76, 7.131], [8.834, 0.19, 5.249], [3.488, 5.288, 1.835], [10.356, 2.244, 3.621]], "O": [[5.518, 7.979, 5.086], [5.23, 3.953, 3.74], [0.06, 0.666, 6.017], [0.823, 8.094, 0.027], [6.812, 2.076, 2.682], [1.235, 8.594, 3.11], [7.616, 3.947, 5.673], [7.472, 1.443, 8.357], [9.044, 8.777, 4.282], [1.803, 1.35, 7.941], [3.351, 1.974, 2.001], [6.462, 5.86, 2.257], [3.342, 8.442, 1.215], [9.925, 7.849, 8.051], [4.157, 6.642, 2.742], [2.779, 5.789, 0.248], [2.253, 4.682, 2.954], [0.626, 3.635, 7.594], [10.066, 5.491, 9.339], [8.138, 7.283, 10.245], [3.826, 4.261, 8.343], [0.006, 5.978, 4.329], [0.737, 8.651, 5.954], [2.228, 9.109, 8.393], [9.66, 2.731, 9.62], [0.038, 3.479, 4.923], [1.619, 1.608, 4.151], [5.393, 5.479, 6.233], [5.397, 10.151, 6.766], [8.354, 9.405, 6.575], [1.595, 6.073, 6.889], [1.66, 0.454, 0.85], [8.023, 4.702, 0.669], [8.68, 4.331, 3.189], [3.093, 9.85, 5.915], [7.527, 1.017, 0.454], [7.611, 4.207, 8.203], [7.315, 8.086, 2.482], [9.65, 6.74, 1.89], [6.905, 6.969, 7.631], [9.956, 0.096, 9.426], [0.375, 2.861, 2.035], [9.233, 5.597, 6.624], [6.819, 9.455, 8.938], [2.96, 3.697, 5.667], [7.604, 6.567, 4.992], [6.686, 10.054, 4.221], [4.576, 4.162, 0.953], [4.599, 1.352, 4.569], [5.557, 2.767, 6.681], [5.726, 9.901, 1.366], [9.144, 1.02, 3.692], [4.441, 0.483, 9.722], [3.759, 9.516, 3.463], [7.668, 1.367, 5.988], [9.485, 9.613, 1.649], [2.048, 3.114, 10.203], [4.099, 7.557, 7.785], [5.346, 7.375, 10.156], [2.795, 7.11, 4.744]], "Sc": [[3.727, 0.07, 1.442], [10.385, 4.94, 2.469], [6.371, 2.247, 4.608], [5.43, 7.875, 1.626], [5.682, 5.855, 4.134], [3.483, 2.74, 3.818], [0.394, 9.777, 7.694], [6.5, 3.834, 1.862], [7.645, 0.209, 2.361], [2.487, 7.864, 6.615], [3.084, 7.64, 9.79], [1.28, 2.365, 6.146], [1.573, 9.994, 4.626], [3.606, 0.154, 7.888], [1.828, 5.402, 4.94], [9.41, 7.62, 6.07]]}}, "structure_relaxed_by_dft": {"cubic_cell_side_angstrom": 10.391, "positions_angstrom": {"Al": [[5.402, 7.243, 6.707], [6.779, 7.73, 9.214], [7.94, 6.446, 1.472], [9.911, 8.293, 2.755], [0.369, 9.734, 0.458], [7.063, 10.365, 7.322], [4.38, 4.035, 6.77], [6.115, 0.173, 10.148], [8.751, 4.283, 9.573], [2.927, 7.973, 3.097], [1.769, 2.157, 1.271], [9.851, 7.246, 9.679], [4.834, 9.961, 4.965], [3.448, 4.247, 9.953], [9.058, 4.753, 4.891], [8.684, 1.263, 9.616], [7.23, 8.308, 4.277], [7.37, 5.414, 6.793], [0.25, 5.325, 7.659], [0.978, 2.577, 8.929], [7.25, 2.761, 7.144], [8.841, 0.192, 5.25], [3.473, 5.294, 1.828], [10.356, 2.247, 3.631]], "O": [[5.518, 7.984, 5.074], [5.242, 3.951, 3.753], [0.07, 0.667, 6.015], [0.812, 8.089, 0.015], [6.8, 2.067, 2.703], [1.235, 8.589, 3.103], [7.603, 3.947, 5.685], [7.478, 1.442, 8.357], [9.046, 8.774, 4.277], [1.836, 1.359, 7.932], [3.337, 1.971, 2.004], [6.457, 5.86, 2.261], [3.331, 8.445, 1.217], [9.93, 7.825, 8.029], [4.152, 6.638, 2.734], [2.779, 5.795, 0.242], [2.242, 4.688, 2.951], [0.636, 3.628, 7.586], [10.061, 5.485, 9.332], [8.136, 7.275, 10.234], [3.817, 4.294, 8.337], [10.377, 5.991, 4.334], [0.752, 8.656, 5.934], [2.208, 9.097, 8.38], [9.671, 2.724, 9.62], [0.05, 3.497, 4.92], [1.625, 1.616, 4.155], [5.39, 5.484, 6.242], [5.413, 10.137, 6.758], [8.373, 9.402, 6.574], [1.574, 6.08, 6.872], [1.647, 0.459, 0.843], [8.036, 4.705, 0.688], [8.657, 4.315, 3.205], [3.103, 9.84, 5.908], [7.512, 1.042, 0.455], [7.612, 4.208, 8.214], [7.32, 8.081, 2.476], [9.643, 6.735, 1.896], [6.904, 6.973, 7.631], [9.948, 0.086, 9.419], [0.372, 2.864, 2.044], [9.228, 5.579, 6.623], [6.824, 9.461, 8.946], [2.967, 3.707, 5.663], [7.6, 6.572, 5.001], [6.684, 10.05, 4.213], [4.574, 4.166, 0.962], [4.592, 1.348, 4.58], [5.546, 2.764, 6.701], [5.726, 9.905, 1.368], [9.15, 1.016, 3.697], [4.432, 0.474, 9.718], [3.767, 9.509, 3.456], [7.67, 1.365, 5.995], [9.478, 9.61, 1.646], [2.052, 3.118, 10.2], [4.112, 7.591, 7.777], [5.342, 7.39, 10.159], [2.802, 7.103, 4.732]], "Sc": [[3.719, 0.072, 1.442], [10.348, 4.927, 2.468], [6.367, 2.243, 4.628], [5.422, 7.883, 1.634], [5.68, 5.851, 4.133], [3.487, 2.741, 3.817], [0.371, 9.747, 7.68], [6.513, 3.825, 1.872], [7.636, 0.207, 2.361], [2.493, 7.853, 6.602], [3.077, 7.654, 9.786], [1.3, 2.36, 6.145], [1.589, 9.991, 4.615], [3.607, 0.125, 7.872], [1.813, 5.395, 4.925], [9.439, 7.589, 6.033]]}}, "run_times": ["melt and quench on the learned potential PET-MAD-S 1.6 (with VASP's single points, to correct its pressure), 6 runs (100 atoms): 6,770 to 10,645 s each on 4 vCPUs (AMD EPYC, Intel Xeon).", "r²SCAN+rVV10 relaxation in VASP, 6 runs (100 atoms): 331 to 3,418 s each on 16 vCPUs (AMD EPYC, Intel Xeon).", "r²SCAN response to a field in VASP, 4 runs (100 atoms): 546 to 1,874 s each on 16 vCPUs (AMD EPYC, Intel Xeon).", "r²SCAN+rVV10 force constants in VASP, 4 runs (100 atoms): 447 to 1,649 s each on 16 vCPUs (AMD EPYC, Intel Xeon).", "r²SCAN+rVV10 elastic constants in VASP, 6 runs (100 atoms): 701 to 1,746 s each on 16 vCPUs (AMD EPYC).", "HSE06 levels in VASP, 4 runs (100 atoms): 150 to 205 s each on 16 vCPUs (AMD EPYC, Intel Xeon).", "r²SCAN optical spectrum in VASP, 4 runs (100 atoms): 664 to 1,206 s each on 16 vCPUs (AMD EPYC)."]}